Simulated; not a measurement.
{"step": "Rh(C2H4)* → Rh* + C2H4*", "face": "MnP-type RhSi(011)", "about": "Part of a network of reactions for the thermal atomic layer deposition of RhSi on itself. The slab was cut from the crystal at rev-vdW-DF2's lattice (a = 5.570, b = 3.107, c = 6.393 Å), and is 7.0 Å thick, with its lowest 50% of atoms held and Si outermost. In rev-vdW-DF2 it had the lowest surface energy of 38 endings of 9 low-index faces that aren't polar, each in its smallest cell, at chemical potentials midway between those of the film's equilibria with its two neighbouring solids. In rev-vdW-DF2's tests of this slab with Cl, CO and an adatom, a finer k-mesh than the energies' moved an energy of adsorption by up to 0.02 eV (1.2%), and more held layers by 0.05 eV (3.8%), where the percentages are of those energies' mean size. The film is taken to be this form of the crystal, though it may grow in another, or be amorphous.", "method": "Plane-wave PAW DFT in our DFT code. rev-vdW-DF2 made the structures and vibrations, from starts that learned potentials proposed, and r²SCAN+rVV10, optB88-vdW and RPBE are single points on those structures. optB88-vdW is close kin to rev-vdW-DF2, so their agreement shows little, and RPBE has no dispersion, so it binds large fragments too weakly. A star marks what is adsorbed. Each fragment is alone in its cell on a clean face, where a film that grows is crowded and rough. Energies are electronic, with no zero-point energy unless they say so. The slab is Rh48Si48, with its lowest 48 atoms held, in a cell of 1.58 nm² by 22.5 Å, with a dipole correction. Its k-mesh is 2×2 shifted for structures and 2×2 shifted for energies, which are extrapolated from a Gaussian smearing of 0.2 eV. Each energy had a search for lower electronic states. rev-vdW-DF2's also tested for a magnet, and the other methods have spin only where it found one. Wavenumbers are with the slab held still, so by the reduced mass the stretch of a bond to one of its atoms is too low, by up to about half where that atom is much the lighter. Reactants and products are each at their lowest found, and apart, from runs that aren't among those timed here. Atoms count as bonded within 1.22 times the sum of their covalent radii plus 0.1 Å, and hollows of different stacking aren't told apart.", "search": "The learned potential PET-MAD began 32 scans, and refined the lowest, which it also tried at 24 other places. Another learned potential climbed from 32 copies of the lowest tops. DFT tried 3 of the lowest paths, and a lower one may exist. Moves between sites and conformers are taken to be faster than the step. One calculator jumped between all these structures, which is the likely cause of any warning on its trajectory's energy.", "known_errors": ["Against 15 barriers of small molecules on Ru, Rh, Ir and NiAl, derived from measurements (three are those of functionals that match molecular beams, one of them RPBE), the mean absolute error was 0.41 eV (46% of the mean size) in rev-vdW-DF2, 0.50 (55%) in r²SCAN+rVV10, 0.35 (39%) in optB88-vdW and 0.16 (18%) in RPBE. On average rev-vdW-DF2 put the 7 from the gas 0.56 eV (77%) too low, the 5 splittings on the surface 0.29 eV (31%) too low and the 3 recombinations 0.28 eV (22%) too high. In rev-vdW-DF2, 29 differences between them of over 0.2 eV (0.87 on average) were 58% off, and 86% had the right sign. So rev-vdW-DF2 missed our pass mark (0.2 eV and 25%, with differences under 50% off and 85% right in sign). RPBE met it. Trends between faces are barely tested. No measured case had a halogen, a precursor or a large ligand, or was on Mo or a silicide.", "In all 26 whole reactions that were checked against tabulated enthalpies (of metal halides, carbonyls and RuO₄), all four methods put the way from the gaseous precursor to the film too far uphill, by a mean 1.6 to 1.9 eV a molecule (47% to 57% of the mean size). Their spread doesn't show this error, and how it's shared among the steps is unknown.", "A random 162 steps were searched again on PET-MAD alone, about three times as hard and from another seed. In rev-vdW-DF2 its top was over 0.1 eV lower (about 14% of a typical barrier) in 24, and that much higher in 11. Only 10 of the lower ones were converged saddles that lead to the products, and those were at most 0.5 eV lower.", "As a test of the program alone, VASP made r²SCAN+rVV10 single points on the same structures for 1099 steps of smaller fragments without spin. Its barriers differed from our DFT code's by a mean 0.004 eV (0.6% of their mean size), and by at most 0.03."], "outcome": "The top is a saddle that was converged on DFT's forces, with a negative curvature along its mode. DFT relaxations from its two sides gave the structures before and after it. Those could stop at 0.05 eV/Å, so either may be a shelf and no true minimum. The Rh–C distance is already 2.64 Å in the minimum before this saddle, which is past what counts as a bond. DFT also followed that first stretch, and its top lies 0.26 eV lower in rev-vdW-DF2.", "top_above_the_reactants_eV": {"rev-vdW-DF2": 1.26, "r²SCAN+rVV10": 1.33, "optB88-vdW": 1.25, "RPBE": 1.34, "range": "0.09 eV, 7% of their mean size (0.08 eV without RPBE)"}, "reaction_energy_eV": {"rev-vdW-DF2": 0.56, "r²SCAN+rVV10": 0.62, "optB88-vdW": 0.47, "RPBE": 0.5, "range": "0.15 eV, 28% of their mean size (0.15 eV without RPBE)", "signs": "agree"}, "rates": {"about": "By transition-state theory, at kT/h over the highest in free energy of the top and the two sides, with no tunnelling, diffusion or count of equivalent paths. Where two fragments meet, a constant is per site, and is to be multiplied by both coverages. The adsorbate's atoms vibrate harmonically on a rigid slab, with imaginary modes and those under 50 cm⁻¹ raised to that, which understates the entropy of what is loosely bound.", "°C": [200, 300, 400], "forward": {"rev-vdW-DF2_zero_point_change_to_the_top_eV": -0.05, "rev-vdW-DF2_prefactor_over_the_top_at_300_°C_per_s": "1.3e+12", "log10_rate_constant_per_s": {"rev-vdW-DF2": [-0.7, 1.5, 3.1], "r²SCAN+rVV10": [-1.5, 0.9, 2.6], "optB88-vdW": [-0.6, 1.6, 3.2], "RPBE": [-1.6, 0.8, 2.5], "range": [1.0, 0.8, 0.7], "range_without_RPBE": [0.9, 0.7, 0.6]}}, "backward": {"rev-vdW-DF2_zero_point_change_to_the_top_eV": -0.05, "rev-vdW-DF2_prefactor_over_the_top_at_300_°C_per_s": "7.4e+12", "log10_rate_constant_per_s": {"rev-vdW-DF2": [5.9, 7.2, 8.1], "r²SCAN+rVV10": [5.8, 7.1, 8.0], "optB88-vdW": [5.1, 6.5, 7.5], "RPBE": [4.5, 6.0, 7.0], "range": [1.4, 1.2, 1.1], "range_without_RPBE": [0.8, 0.7, 0.6]}}}, "in_rev-vdW-DF2": {"apart": {"Rh(C2H4)*": "Rh to 4 Rh and 2 Si", "Rh*": "Rh to 4 Rh and 2 Si", "C2H4*": "C to 1 Si (×2)"}, "along_the_path": {"before": {"eV_against_the_top_on_the_structures_mesh": -0.35, "parting_Rh1–C5_Å": 2.64, "bonded": "Rh to 4 Rh and 2 Si; C to 1 Si; C to 1 Rh"}, "top": {"eV_against_the_top_on_the_structures_mesh": 0.0, "parting_Rh1–C5_Å": 3.89, "bonded": "Rh to 4 Rh and 2 Si; C to 1 Si; C to 1 Rh and 1 Si"}, "after": {"eV_against_the_top_on_the_structures_mesh": -0.2, "parting_Rh1–C5_Å": 5.14, "bonded": "Rh to 4 Rh and 2 Si; C to 1 Si; C to 1 Rh"}}, "at_the_top": {"bonds_to_the_slab_Å": {"Rh1–Si(s)": [2.23, 2.35], "Rh1–Rh(s)": [2.66, 2.77, 2.88, 2.9], "C2–Si(s)": [1.89], "C5–Si(s)": [2.25], "C5–Rh(s)": [2.45]}, "own_bonds_Å": {"C2–H3": 1.1, "C2–H4": 1.1, "C2–C5": 1.51, "C5–H6": 1.1, "C5–H7": 1.1}, "bader_charge_e": -1.35, "bader_charges_e": {"Rh1": -0.63, "C2": -0.61, "H3": 0.03, "H4": 0.03, "C5": -0.26, "H6": 0.04, "H7": 0.05}, "work_function_eV": {"clean": 4.84, "with_it": 4.58}, "d_band_centre_of_the_bonded_atoms_when_clean_eV": -2.06, "largest_move_of_a_slab_atom_Å": 0.34, "wavenumbers_cm-1": "36i 126 126 145 171 188 290 491 543 705 824 867 967 1001 1147 1347 1380 2921 2982 3007 3059", "structure_Å": "Rh1 0.00 0.00 0.87; C2 3.97 1.84 2.13; H3 4.71 2.46 2.64; H4 3.70 0.95 2.71; C5 2.81 2.61 1.55; H6 1.81 2.17 1.66; H7 2.78 3.70 1.71; Si(s) -0.05 0.14 -1.47; Rh(s) -2.37 -0.22 -0.79; Rh(s) 2.01 1.27 -0.75; Rh(s) -0.65 2.33 -0.48; Rh(s) -0.36 -2.19 -0.58; Si(s) 1.87 -1.07 0.30; Si(s) 4.36 1.56 0.30; Rh(s) 3.53 3.78 -0.47"}}, "run_times": ["a search for a fragment's poses with the learned potential PET-MAD (103 atoms): 909 s on 16 vCPUs (AMD EPYC).", "a search for a step's saddles with the learned potential PET-MAD (103 atoms): 1,914 s on 16 vCPUs (AMD EPYC).", "rev-vdW-DF2 search for a saddle and its ends in our DFT code, with the learned potential PET-MAD choosing the steps, 2 runs (103 atoms): 1,016 to 1,212 s each on 16 vCPUs (AMD EPYC).", "rev-vdW-DF2 relaxation of a slab in our DFT code (96 atoms): 34 s on 16 vCPUs (AMD EPYC).", "rev-vdW-DF2 single point on a slab in our DFT code, with a search for lower electronic states, 3 runs (96 to 103 atoms): 20 to 225 s each on 16 vCPUs (AMD EPYC).", "r²SCAN+rVV10 single point on a slab in our DFT code, with a search for lower electronic states, 2 runs (96 to 103 atoms): 98 to 158 s each on 16 vCPUs (AMD EPYC).", "optB88-vdW single point on a slab in our DFT code, with a search for lower electronic states, 2 runs (96 to 103 atoms): 34 to 49 s each on 16 vCPUs (AMD EPYC).", "RPBE single point on a slab in our DFT code, with a search for lower electronic states, 2 runs (96 to 103 atoms): 19 to 44 s each on 16 vCPUs (AMD EPYC).", "searches for saddles and their ends with a learned potential, and not DFT (103 atoms): 21 s on one shared H100.", "rev-vdW-DF2 force constants of an adsorbate by finite differences in our DFT code, 2 runs (103 atoms): 360 to 525 s each on 16 vCPUs (AMD EPYC)."]}